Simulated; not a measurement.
{"formula": "Y5Co5Ga", "space_group": "Cmcm", "property": "surface energy and work function", "of": {"face": "(0 1 0)", "termination": "3 Y, with 2 Co at 0.98 Å beneath it as cut"}, "method": {"name": "r²SCAN on a slab", "program": "dft", "known_error": "In our r²SCAN tests on four faces of Fe and Ni, work functions were 0.25 to 1.0 eV too low, and Fe's mean surface energy matched measurement; other magnets' are untested."}, "notes": ["The slab was started in the crystal's magnetic order, and no other was tried at the face.", "The surface stress is rough: in our test on one face of a metal, it went from 0.8 to 1.9 N/m with the mesh and the thickness.", "The moments are sizes, for each element's outermost atoms, however deep those lie. Each is within a sphere whose radius is about 0.4 of its atom's shortest bond, so a change in that bond at the face changes the value by that alone.", "The cut isn't flat, but goes round some atoms.", "The cut breaks 23.6 Y–Y (3.43 to 3.60 Å), 16.5 Y–Co (2.92 to 3.15 Å) and 9.4 Y–Ga (3.41 Å) bonds per nm², for the two new faces together.", "The slab is bare and stoichiometric. A learned potential (PET-OMat) chose its cut and starting positions, from which r²SCAN relaxed it. A reconstruction may have been missed, and no other thickness was tried.", "The remaining notes are on the crystal's structure and ground state.", "r²SCAN puts the magnetic metals Cr, Fe and Co too low in energy beside many of their compounds, so one that has been made can seem unstable, most of all where that element is among its competing phases.", "r²SCAN can give a metal moments that are too large, or that the real one lacks, and can choose the wrong order."], "values": {"surface_energy_J_per_m2": 1.01, "work_function_eV": 2.65, "tensile_surface_stress_averaged_over_directions_N_per_m": 1.7, "outer_atoms_move_out_from_slab_middle_A": {"Y": {"least": -0.22, "greatest": -0.06}}, "moment_within_spheres_of_topmost_atoms_μB": {"Co": 1.46}, "their_moment_within_spheres_in_the_crystal_μB": {"Co": 1.37}}, "structure": {"cell": {"a": 4.232, "b": 10.272, "c": 20.062}, "sites": [["Y", "4c", 0, 0.269, 0.25], ["Y", "8f", 0, -0.0168, 0.1547], ["Y", "8f", 0, 0.2734, 0.0662], ["Co", "4c", 0, 0.5744, 0.25], ["Co", "8f", 0, 0.3234, 0.6519], ["Co", "8f", 0, 0.4348, 0.5536], ["Ga", "4a", 0, 0, 0]], "relaxed_in": "r²SCAN", "starting_structure": "a measured one from the Crystallography Open Database", "slab": {"atoms": 88, "thickness_A": 20.5, "surface_cell": {"a": 4.23, "b": 20.06, "gamma": 90.0}}}, "ground_state": {"method": "r²SCAN", "program": "dft", "energy_above_hull_meV_per_atom": 51, "magnetic_order": "antiferromagnetic"}, "run_times": {"this_property": ["The learned potential PET-OMat, first guess at the structure, which DFT may not use (44 atoms): 14 s on 4 vCPUs (AMD EPYC).", "The learned potential PET-OMat, screening and relaxations of candidate slabs, 3 runs (at most 96 atoms): from 65 s to 1.9 min (both of those: 1 face) on 16 vCPUs (AMD EPYC), summing to 4.5 min.", "r²SCAN relaxation in a fixed cell, 3 runs (spin-polarised, cell with vacuum): from 4.7 min (44 atoms, 36 k-points, 6 steps) to 14 min (88 atoms, 18 k-points, 5 steps) on 16 vCPUs, summing to 30 min.", "r²SCAN relaxation in a fixed cell, 2 runs (88 atoms, 18 k-points, spin-polarised, cell with vacuum, 7 steps): 12 to 13 min each on 32 vCPUs (AMD EPYC).", "r²SCAN single point, 8 runs (spin-polarised): from 2.1 min (44 atoms, 273 k-points) to 16 min (88 atoms, 39 k-points, cell with vacuum) on 16 vCPUs, summing to 54 min.", "r²SCAN single point (88 atoms, 39 k-points, spin-polarised, cell with vacuum): 11 min on 32 vCPUs (AMD EPYC).", "Together these used 43 vCPU-hours.", "These runs were for 5 cuts of its faces together."]}}